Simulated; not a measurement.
{"title": "Selective deposition: H₂ [hydrogen] on what MoO₂Cl₂ [dichlorodioxomolybdenum] leaves on hydroxylated monoclinic ZrO₂(-111), with 4.5 bridging OH per nm²", "notation": "A star marks what is bound to the surface. ·H marks a molecule or ligand that has taken up a hydrogen. ·H₂ marks one that has taken up two. Where an atom is called the face's, it may be the fragment's.", "series": [{"series": "Selective deposition: H₂ [hydrogen] on what MoO₂Cl₂ [dichlorodioxomolybdenum] leaves on each surface", "what_changes": "the surface"}, {"series": "Selective deposition: H₂ [hydrogen] on what each precursor leaves on hydroxylated monoclinic ZrO₂(-111), with 4.5 bridging OH per nm²", "what_changes": "the precursor"}, {"series": "Selective deposition: each co-reactant on what MoO₂Cl₂ [dichlorodioxomolybdenum] leaves on hydroxylated monoclinic ZrO₂(-111), with 4.5 bridging OH per nm²", "what_changes": "the co-reactant"}], "method": {"slab": "The slab was cut from the bulk crystal, with 3 trilayers, of which the lowest is held. Water was split on it, at places that were sought with the learned potential PET-MAD and ranked in r²SCAN+rVV10. Its back has the same ending, which is held too. It carries the product of the fastest first reaction that was found, O–H* + MoO₂Cl₂ → O–MoO₂Cl* + HCl. For this record DFT relaxed all but the 45 held atoms of the slab's 129 (MoZr₃₆H₁₁O₈₀Cl), in a periodic cell of 11.97 by 12.18 Å at 114° (1.33 nm²) that is 27.5 Å high.", "dft": "Plane-wave PAW DFT, with a cutoff of 540 eV (around which the plane waves fade out), the Γ point alone, Gaussian smearing of 0.01 eV and a dipole correction. Each gas is one molecule in a box, at the same cutoff. Structures were converged on r²SCAN+rVV10's own forces, to 0.03 eV/Å unless a doubt says otherwise, by our optimiser, in which a learned potential only chooses the next point. Each energy is then a single point with a search for lower electronic states, magnetic ones included. The values in HSE06-D3(BJ), optB88-vdW, rev-vdW-DF2 and ωB97M-V are such single points on r²SCAN+rVV10's structures, and not those methods' own minima or saddles.", "search_for_poses": "The bound state is the lowest unreacted one that the searches for reactions met, so only places near the reacting sites were tried.", "search_for_reactions": "The sorts of reaction were chosen by rule, from the molecule's groups and the face's sites. Each was searched with the potential PET-MAD (PET-MAD-S 1.6, learned from r²SCAN without spin), with D3(BJ) added, from many docked starts at a few sites of each kind, by climbing from half-made bonds and by driving them. A second search with a learned potential proposed further paths. DFT followed the likeliest paths of the likeliest sorts, going by their tops and by how firmly their products are held. A product is its own path's, and a lower one may lie at another site. A saddle has a negative curvature in DFT, and was followed down on both sides. No barrier was searched for between the gas, the bound state and a path's own start. A lower path, or another reaction altogether, may exist.", "warnings": "The optimiser's points go through the program's interface for dynamics, which can warn of a trajectory's energy whenever the search jumps to an unrelated structure. A real change of electronic state at a given structure shows against its single point, and is then listed as a doubt.", "states": "All of these are r²SCAN+rVV10's, unless a key names another method. An atom's number is its place in the cell, and a bonded neighbour is any atom within about 1.3 times the sum of the covalent radii, which at a saddle can be a mere contact. Energies count from the surface before the step, with any arriving gas far away. An imaginary wavenumber is from DFT's curvature along a direction that the optimiser's model gave, so its size is a lower limit. A slab's gap and edges are those of the whole thin slab at its k-points, surface states and underside included, so they aren't the material's own. Where a molecule has no bound empty level, its LUMO is a state of its box. The dipole is the whole cell's, and is positive where its positive end is on top. Lists of vibrations hold the other atoms still, and so can give a smaller imaginary one. Positions are those of the molecule and the atoms that hold it, with the vacuum along +z."}, "known_errors": ["This method's transition states missed our check against measurements: r²SCAN+rVV10 put 18 of 19, mostly of small molecules on silicon and metals, lower against the gas than experiments do, and was off by 0.38 eV on average (76% of their mean size, or 3.7 decades in a rate at 250 °C), and rev-vdW-DF2 by 0.30 eV (59%). A second check judged r²SCAN+rVV10's mean errors by pass marks that we fixed beforehand. Its measurements are mostly of small molecules, and its desorptions mostly of weakly bound ones, near 200 K. The 55 free-energy barriers to desorption from metals were 22% off, mostly too high, which passes, but is no better than guessing one value for all (rev-vdW-DF2 was 30% off, mostly too low, and misses). Without Au and Ag r²SCAN+rVV10's error is 32%, which would miss. The 31 on bare oxides and graphite were 18% off, which passes (rev-vdW-DF2 was 29% off, and misses). The 20 prefactors of desorption were 1.5 decades off, mostly too high, which only just passes, but is no better than guessing one value for all. The 16 free-energy barriers to a first reaction on metals were 26% off, mostly too low, which misses (rev-vdW-DF2 was 26% off, mostly too low, and misses). The 14 free-energy barriers to a layer's decomposition on metals were 51% off, mostly too high, which misses, and is no better than guessing one value for all (rev-vdW-DF2 was 50% off, and misses). The worst was four times too high, in a perfect layer that left its fragments no free site, and 3 more layers gave no value. The 10 chances that a precursor reacts at a collision were 4.2 decades off, too high in 8, which misses, and is no better than guessing one value for all (rev-vdW-DF2 was 4.0 decades off, too high in 8, and misses). About half of those references are our estimates from the dose that saturates a face, whereas the calculation is for its best site. The 12 chances that H₂ or CH₄ reacts at a collision with a metal were 1.6 decades off, too high in 12, which passes (rev-vdW-DF2 was 1.0 decades off, too high in 10, and passes). The 43 full layers' densities were 27% off, which misses. On metals the outcome was right for 42 of 43 molecules that react on heating, and 18 of 27 that leave whole, which misses. Another 5 of its slowest cases hadn't ended. No rate was checked for a precursor of Mo, Ru or Hf, on a native oxide, or for any precursor on a layer.", "In r²SCAN+rVV10, 39 bound states moved by 0.02 eV on average (1% of the binding), and by 0.2 eV at most. The tops of 34 fastest reactions moved by 0.11 eV (11% of the barrier): four were lower by 0.1 to 0.5 eV, and three were higher, the worst by 0.8 and 1.2 eV. Once a slower reaction's top fell by 0.5 eV, which made it the fastest. Both searches share their potentials and their rules for sites, so they can miss the same path.", "Outside the rates, energies are electronic ones, extrapolated to no smearing, with no zero-point, thermal or entropy terms and no spin–orbit coupling. They hold for this slab and coverage, and the slab's size wasn't varied for this case.", "The face is one ideal slab, without steps, defects or impurities other than any that its description names, and it carries one such molecule in each cell.", "These are calculated steps on ideal slabs, and no forecast of whether or where a film grows, even where the methods agree. A rule that we built on such steps called 22 of 50 published cases of selective deposition rightly (44%), where always saying “no selectivity” gets 25."], "doubts": ["The fragment is taken as given. By r²SCAN+rVV10 at 250 °C and 10 Pa it forms at 10^4.2 s⁻¹ for each site. That first reaction has doubts of its own.", "Some of these results are doubtful; see the notes after them."], "binding": {"value": {"quantity": "adsorption energy, which is negative where it binds. With its sign turned it's the barrier to desorption, if none lies in the way of adsorption", "eV": {"r²SCAN+rVV10": -0.19, "HSE06-D3(BJ)": -0.2, "optB88-vdW": -0.18, "rev-vdW-DF2": -0.15, "ωB97M-V": -0.21}, "agreement": "The slab's 5 methods with dispersion agree on the sign, and span 0.06 eV, or 32% of r²SCAN+rVV10's value."}, "held_by": "no bond or hydrogen bond, going by distances", "shortest_distances_Å": {"its H to the face's Zr": 2.55}, "states": {"the surface alone": {"bonded_neighbours_Å": {"Zr101": "O80 1.98, O106 2.02, O95 2.09, O112 2.11, O110 2.22, O90 2.31"}, "bader_charges_e": {"Zr101": 2.64}, "gap_eV": {"r²SCAN+rVV10": 2.74, "HSE06-D3(BJ)": 3.76}, "band_edges_from_the_vacuum_eV": {"r²SCAN+rVV10": {"highest_filled": -7.1, "lowest_empty": -4.35}, "HSE06-D3(BJ)": {"highest_filled": -7.8, "lowest_empty": -4.03}}, "dipole_e_Å": -0.42}, "the free molecule": {"bonded_neighbours_Å": {"H130": "H131 0.74", "H131": "H130 0.74"}, "bader_charges_e": {"H130": 0.0, "H131": 0.0}, "homo_lumo_gap_eV": {"r²SCAN+rVV10": 10.91, "HSE06-D3(BJ)": 11.49}}, "the bound molecule": {"bonded_neighbours_Å": {"Zr101": "O80 1.99, O106 2.02, O95 2.10, O112 2.11, O110 2.22, O90 2.32", "H130": "H131 0.75", "H131": "H130 0.75"}, "bader_charges_e": {"Zr101": 2.64, "H130": -0.01, "H131": 0.02, "sum over the atoms from the gas": 0.01}, "gap_eV": {"r²SCAN+rVV10": 2.73, "HSE06-D3(BJ)": 3.75}, "dipole_e_Å": -0.38}}, "vibrations": {"method": "r²SCAN+rVV10, harmonic, with imaginary wavenumbers written as negative", "moving_atoms": "H2", "zero_point_energy_less_the_reactants_eV": 0.1, "wavenumbers_per_cm": [4280, 732, 349, 275, 217, 158]}, "positions_Å": "O80 4.55 2.89 12.46; O90 2.42 3.74 13.70; O95 6.59 3.88 14.31; Zr101 4.58 3.28 14.41; O106 4.17 5.23 14.76; O110 5.85 1.50 14.82; O112 3.32 1.75 15.11; H130 5.00 3.19 16.95; H131 5.00 3.94 16.84"}, "reactions": [{"sort": "transfer of its hydrogen to the fragment's Cl", "equation": "MoO₂Cl* + H₂ → MoHO₂* + HCl", "reacting_bonds": {"where_the_path's_search_began": "at the grafted Mo, with the molecule's hydrogen going straight to the Cl", "bonds_to_form": ["H131–Cl129", "Mo126–H130"], "bonds_to_break": ["H130–H131"], "bonds_free_to_break_or_stay": ["Mo126–Cl129"]}, "outcome": "One saddle was found on the path.", "values": [{"quantity": "barrier, from the bound molecule to the highest saddle", "eV": {"r²SCAN+rVV10": 1.76, "HSE06-D3(BJ)": 1.73, "optB88-vdW": 1.8, "rev-vdW-DF2": 1.73, "ωB97M-V": 1.85}, "agreement": "The slab's 5 methods with dispersion span 0.12 eV, or 7% of r²SCAN+rVV10's value."}, {"quantity": "energy of the highest saddle, from the reactants apart", "eV": {"r²SCAN+rVV10": 1.56, "HSE06-D3(BJ)": 1.52, "optB88-vdW": 1.62, "rev-vdW-DF2": 1.58, "ωB97M-V": 1.64}, "agreement": "The slab's 5 methods with dispersion agree on the sign, and span 0.12 eV, or 8% of r²SCAN+rVV10's value."}, {"quantity": "reaction energy with all the products on the surface, from the reactants apart", "eV": {"r²SCAN+rVV10": 1.42, "HSE06-D3(BJ)": 1.25, "optB88-vdW": 1.42, "rev-vdW-DF2": 1.41, "ωB97M-V": 1.26}, "agreement": "The slab's 5 methods with dispersion agree on the sign, and span 0.17 eV, or 12% of r²SCAN+rVV10's value."}, {"quantity": "reaction energy with the by-product in the gas, from the reactants apart", "eV": {"r²SCAN+rVV10": 1.67, "HSE06-D3(BJ)": 1.54, "optB88-vdW": 1.64, "rev-vdW-DF2": 1.6, "ωB97M-V": 1.39}, "agreement": "The slab's 5 methods with dispersion agree on the sign, and span 0.28 eV, or 17% of r²SCAN+rVV10's value."}, {"quantity": "desorption energy of the by-product, which includes the surface's relaxation afterwards, with no barrier searched for", "eV": {"r²SCAN+rVV10": 0.25, "HSE06-D3(BJ)": 0.29, "optB88-vdW": 0.21, "rev-vdW-DF2": 0.19, "ωB97M-V": 0.12}, "agreement": "The slab's 5 methods with dispersion agree on the sign, and span 0.17 eV, or 68% of r²SCAN+rVV10's value."}], "notes": ["HSE06-D3(BJ)'s values are less sure, since the program warned of the surface after the step (dispersion reference change)."], "states": [{"state": "the path's start", "is": "a minimum", "energy_eV": -0.08, "lengths_Å": {"H131–Cl129": 3.61, "Mo126–H130": 3.56, "H130–H131": 0.74, "Mo126–Cl129": 2.28}}, {"state": "the saddle", "is": "a saddle", "energy_eV": 1.56, "lengths_Å": {"H131–Cl129": 1.43, "Mo126–H130": 1.82, "H130–H131": 1.18, "Mo126–Cl129": 2.99}, "angles_deg": {"H130–H131–Cl129": 162, "Mo126–Cl129–H131": 45, "H131–H130–Mo126": 93, "Cl129–Mo126–H130": 59}, "imaginary_wavenumber_per_cm": 168, "bonded_neighbours_Å": {"Mo126": "O128 1.75, O127 1.77, O118 1.78, O108 2.13, H130 1.82, Cl129 2.99", "Cl129": "H131 1.43, Mo126 2.99", "H130": "Mo126 1.82", "H131": "Cl129 1.43"}, "bader_charges_e": {"Mo126": 2.61, "Cl129": -0.45, "H130": -0.38, "H131": 0.32}, "gap_eV": {"r²SCAN+rVV10": 2.54, "HSE06-D3(BJ)": 3.57}, "dipole_e_Å": -0.43}, {"state": "the path's end", "is": "a minimum", "energy_eV": 1.42, "lengths_Å": {"H131–Cl129": 1.32, "Mo126–H130": 1.78, "H130–H131": 1.62, "Mo126–Cl129": 3.73}, "bonded_neighbours_Å": {"Mo126": "O118 1.75, O128 1.76, O127 1.79, O108 2.12, H130 1.78", "Cl129": "H131 1.32", "H130": "Mo126 1.78", "H131": "Cl129 1.32"}, "bader_charges_e": {"Mo126": 2.6, "Cl129": -0.37, "H130": -0.42, "H131": 0.33}, "gap_eV": {"r²SCAN+rVV10": 2.61, "HSE06-D3(BJ)": 3.69}, "dipole_e_Å": -0.39}, {"state": "the surface after the step", "is": "a minimum", "lengths_Å": {"Mo126–H130": 1.73}, "bonded_neighbours_Å": {"Mo126": "H130 1.73, O128 1.74, O127 1.76, O118 1.76, O108 2.30", "H130": "Mo126 1.73"}, "bader_charges_e": {"Mo126": 2.57, "H130": -0.39}, "gap_eV": {"r²SCAN+rVV10": 2.76, "HSE06-D3(BJ)": 3.85}, "band_edges_from_the_vacuum_eV": {"r²SCAN+rVV10": {"highest_filled": -6.88, "lowest_empty": -4.12}, "HSE06-D3(BJ)": {"highest_filled": -7.54, "lowest_empty": -3.69}}, "dipole_e_Å": -0.27}, {"state": "the leaving gas", "is": "a molecule of HCl", "lengths_Å": {"H131–Cl129": 1.28}, "bonded_neighbours_Å": {"Cl129": "H131 1.28", "H131": "Cl129 1.28"}, "bader_charges_e": {"Cl129": -0.29, "H131": 0.29}, "homo_lumo_gap_eV": {"r²SCAN+rVV10": 7.77, "HSE06-D3(BJ)": 8.29}}], "vibrations_at_its_top": {"method": "r²SCAN+rVV10, harmonic, with imaginary wavenumbers written as negative", "moving_atoms": "H2ClMo", "zero_point_energy_less_the_reactants_eV": 0.07, "wavenumbers_per_cm": [1746, 1320, 1091, 888, 707, 443, 365, 276, 222, 70, 61, -121]}, "positions_Å": {"the saddle": "O108 3.43 -2.04 14.87; O118 1.44 -2.19 16.46; Mo126 3.14 -2.13 16.98; O127 3.78 -0.48 16.82; O128 3.99 -3.64 16.73; Cl129 5.07 -2.04 19.27; H130 2.55 -2.25 18.70; H131 3.65 -2.17 19.15", "the surface after the step": "O108 3.41 -2.04 14.82; O118 1.43 -2.19 16.47; Mo126 3.07 -2.13 17.10; O127 3.82 -0.55 16.88; O128 4.00 -3.57 16.79; H130 2.82 -2.19 18.81"}}, {"sort": "transfer of its hydrogen to the fragment's O", "equation": "MoO₂Cl* + H₂ → MoHOCl(OH)*", "reacting_bonds": {"where_the_path's_search_began": "at the grafted Mo, with the molecule's hydrogen going straight to the O", "bonds_to_form": ["H131–O127", "Mo126–H130"], "bonds_to_break": ["H130–H131"]}, "outcome": "One saddle was found on the path.", "values": [{"quantity": "barrier, from the bound molecule to the highest saddle", "eV": {"r²SCAN+rVV10": 1.72, "HSE06-D3(BJ)": 1.71, "optB88-vdW": 1.78, "rev-vdW-DF2": 1.71, "ωB97M-V": 1.88}, "agreement": "The slab's 5 methods with dispersion span 0.17 eV, or 10% of r²SCAN+rVV10's value."}, {"quantity": "energy of the highest saddle, from the reactants apart", "eV": {"r²SCAN+rVV10": 1.53, "HSE06-D3(BJ)": 1.5, "optB88-vdW": 1.6, "rev-vdW-DF2": 1.55, "ωB97M-V": 1.67}, "agreement": "The slab's 5 methods with dispersion agree on the sign, and span 0.17 eV, or 11% of r²SCAN+rVV10's value."}, {"quantity": "reaction energy with all the products on the surface, from the reactants apart", "eV": {"r²SCAN+rVV10": 0.43, "HSE06-D3(BJ)": 0.26, "optB88-vdW": 0.53, "rev-vdW-DF2": 0.52, "ωB97M-V": 0.21}, "agreement": "The slab's 5 methods with dispersion agree on the sign, and span 0.32 eV, or 74% of r²SCAN+rVV10's value."}], "states": [{"state": "the saddle", "is": "a saddle", "energy_eV": 1.53, "lengths_Å": {"H131–O127": 1.23, "Mo126–H130": 1.9, "H130–H131": 1.02}, "angles_deg": {"H130–H131–O127": 144, "H131–H130–Mo126": 77}, "imaginary_wavenumber_per_cm": 1418, "bonded_neighbours_Å": {"Mo126": "O128 1.73, O118 1.80, O127 1.94, O108 2.10, H130 1.90, H131 1.94, Cl129 2.34", "O127": "H131 1.23, Mo126 1.94, Zr105 2.19", "H130": "Mo126 1.90", "H131": "O127 1.23, Mo126 1.94"}, "bader_charges_e": {"Mo126": 2.61, "O127": -1.1, "H130": -0.31, "H131": 0.41, "sum over the atoms from the gas": 0.1}, "gap_eV": {"r²SCAN+rVV10": 2.75, "HSE06-D3(BJ)": 3.76}, "dipole_e_Å": -0.53}, {"state": "the path's end", "is": "a minimum", "energy_eV": 0.43, "lengths_Å": {"H131–O127": 0.96, "Mo126–H130": 1.69, "H130–H131": 2.14}, "bonded_neighbours_Å": {"Mo126": "H130 1.69, O128 1.75, O118 1.79, O127 2.03, O108 2.14, Cl129 2.36", "O127": "H131 0.96, Mo126 2.03, Zr105 2.24", "H130": "Mo126 1.69", "H131": "O127 0.96"}, "bader_charges_e": {"Mo126": 2.49, "O127": -1.2, "H130": -0.25, "H131": 0.61, "sum over the atoms from the gas": 0.35}, "gap_eV": {"r²SCAN+rVV10": 3.08, "HSE06-D3(BJ)": 4.16}, "dipole_e_Å": -0.37}]}, {"sort": "addition of its H–H to the fragment's oxygen", "equation": "MoO₂Cl* + H₂ → (MoO₂Cl·H₂)*, with its H–H bond parted", "reacting_bonds": {"where_the_path's_search_began": "with its H going to an oxo ligand, and the H to an O atom bonded to one Mo and one Zr", "bonds_to_form": ["H130–O128", "H131–O127"], "bonds_to_break": ["H130–H131"]}, "outcome": "Two saddles were found on the path.", "doubts": ["Some of these results are doubtful; see the notes after them."], "values": [{"quantity": "barrier, from the bound molecule to the highest saddle", "eV": {"r²SCAN+rVV10": 1.79, "HSE06-D3(BJ)": 1.71, "optB88-vdW": 1.92, "rev-vdW-DF2": 1.83, "ωB97M-V": 1.89}, "agreement": "The slab's 5 methods with dispersion span 0.21 eV, or 12% of r²SCAN+rVV10's value."}, {"quantity": "energy of the highest saddle, from the reactants apart", "eV": {"r²SCAN+rVV10": 1.6, "HSE06-D3(BJ)": 1.51, "optB88-vdW": 1.74, "rev-vdW-DF2": 1.68, "ωB97M-V": 1.68}, "agreement": "The slab's 5 methods with dispersion agree on the sign, and span 0.23 eV, or 14% of r²SCAN+rVV10's value."}, {"quantity": "reaction energy with all the products on the surface, from the reactants apart", "eV": {"r²SCAN+rVV10": 0.1, "HSE06-D3(BJ)": -0.54, "optB88-vdW": 0.34, "rev-vdW-DF2": 0.31, "ωB97M-V": -0.91}, "agreement": "The slab's 5 methods with dispersion disagree on the sign, and span 1.25 eV, or 1250% of r²SCAN+rVV10's value."}], "notes": ["Where two minima follow each other on the path, the saddle between them wasn't located. They can differ in conformation or in bonding."], "states": [{"state": "saddle 2", "is": "a saddle", "energy_eV": 1.6, "lengths_Å": {"H130–O128": 1.35, "H131–O127": 0.97, "H130–H131": 3.85}, "angles_deg": {"H131–H130–O128": 88, "H130–H131–O127": 62}, "imaginary_wavenumber_per_cm": 1288, "bonded_neighbours_Å": {"O127": "H131 0.97, Mo126 2.00, Zr105 2.24", "O128": "Mo126 1.96, Zr102 2.15", "H130": "Mo126 1.70", "H131": "O127 0.97"}, "bader_charges_e": {"O127": -1.22, "O128": -1.06, "H130": 0.18, "H131": 0.61, "sum over the atoms from the gas": 0.79}, "gap_eV": {"r²SCAN+rVV10": 1.46, "HSE06-D3(BJ)": 2.67}, "dipole_e_Å": -0.57, "other_bonds_since_the_reactants": "Mo126–H130 formed"}, {"state": "the path's end", "is": "a minimum", "energy_eV": 0.1, "lengths_Å": {"H130–O128": 0.97, "H131–O127": 0.96, "H130–H131": 4.45}, "bonded_neighbours_Å": {"O127": "H131 0.96, Mo126 2.00, Zr105 2.22", "O128": "H130 0.97, Mo126 1.99, Zr102 2.22", "H130": "O128 0.97", "H131": "O127 0.96"}, "bader_charges_e": {"O127": -1.22, "O128": -1.23, "H130": 0.6, "H131": 0.6, "sum over the atoms from the gas": 1.2}, "gap_eV": {"r²SCAN+rVV10": 1.35, "HSE06-D3(BJ)": 2.59}, "dipole_e_Å": -0.5}], "notes_on_the_results": {"doubts": ["The single point of the path's end has a force of 0.35 eV/Å, where the run that made its structure had 0.03."]}}], "rates": {"about": "Rates are by transition-state theory, from each named method's energies on r²SCAN+rVV10's structures, with a value for each temperature. The spread is the range of the methods' logarithms. rev-vdW-DF2 and optB88-vdW are close kin, so their agreement shows little. Gases are ideal, with their translation, rigid rotation, symmetry number and spin. Calculated vibrations are r²SCAN+rVV10's harmonic ones, of the whole molecule and of the surface's light atoms that it engages. A small imaginary one counts as real, and any under 50 cm⁻¹ is raised to that. Estimated vibrations come from a rule of ours, which turns a gas's rigid motions into soft vibrations and is fitted to calculated ones, so their prefactors are only typical ones. On 919 calculated states, most of them outside that fit, it misses the free energy's thermal part by 12% on average (about 13-fold in a rate at 280 °C), and by far more with bulky ligands, so it's shifted to match a like calculated state where there is one. Where H₂ meets a precursor's fragment, the estimate for a top or an added product is instead the median of the like calculated ones, which misses those by 7% on average. Every site is taken to cover 0.2 nm², to match the calculated one, to ignore its neighbours and to trap each molecule that strikes it while it's empty. Desorption follows from that by detailed balance. “At once” marks a constant over kT/h, about 10¹³ s⁻¹, where this theory fails and no spread is given. A reaction's rate is how fast an unreacted site is converted for good, if that were its only reaction. A product can fall back until its by-product leaves, or until a further step uses it up, which is assumed to take a second. Only the time that a site spends unreacted is counted, so a rate can exceed that step's. The rate includes the wait for a molecule, so it can't exceed the collisions, and methods that all reach that limit may still differ on the barrier. Tunnelling, other conformers and a weakly bound molecule's free gliding are left out, so the spread isn't the whole error. These are single steps on an ideal face, and not rates of growth.", "celsius": [150, 250, 350, 450], "gas_pressure_Pa": 10, "log10_collisions_with_a_site_per_second": [5.3, 5.2, 5.2, 5.1], "the_whole_molecule": {"vibrations": "calculated", "entropy_of_adsorption_J_per_mol_K_at_250_C_and_1_bar": -95, "desorption": {"log10_rate_constant_per_second": {"r²SCAN+rVV10": [12.9, "at once", "at once", "at once"], "rev-vdW-DF2": ["at once", "at once", "at once", "at once"], "optB88-vdW": ["at once", "at once", "at once", "at once"], "HSE06-D3(BJ)": [12.7, 13.0, "at once", "at once"], "ωB97M-V": [12.7, 12.9, 13.1, "at once"]}}, "log10_share_of_sites_taken_if_it_did_not_react": {"r²SCAN+rVV10": [-7.6, -7.9, -8.0, -8.2], "rev-vdW-DF2": [-8.1, -8.3, -8.4, -8.4], "optB88-vdW": [-7.8, -8.0, -8.2, -8.2], "HSE06-D3(BJ)": [-7.5, -7.8, -8.0, -8.1], "ωB97M-V": [-7.4, -7.7, -7.9, -8.1], "spread": [0.7, 0.6, 0.5, 0.3]}}, "reactions": [{"equation": "MoO₂Cl* + H₂ → MoHO₂* + HCl", "vibrations": "calculated", "over_its_transition_state_from_the_bound_molecule": {"log10_prefactor_per_second_at_250_C": 11.7, "arrhenius_activation_energy_eV_at_250_C": {"r²SCAN+rVV10": 1.68, "rev-vdW-DF2": 1.66, "optB88-vdW": 1.72, "HSE06-D3(BJ)": 1.65, "ωB97M-V": 1.77}, "log10_rate_constant_per_second": {"r²SCAN+rVV10": [-8.3, -4.5, -1.9, 0.0], "rev-vdW-DF2": [-8.0, -4.3, -1.7, 0.1], "optB88-vdW": [-8.8, -4.9, -2.2, -0.3], "HSE06-D3(BJ)": [-8.0, -4.2, -1.6, 0.2], "ωB97M-V": [-9.4, -5.4, -2.6, -0.6], "spread": [1.4, 1.2, 1.0, 0.8]}}, "log10_reverse_rate_constant_per_second": {"r²SCAN+rVV10": [10.8, 11.0, 11.2, 11.3], "rev-vdW-DF2": [10.4, 10.8, 11.0, 11.1], "optB88-vdW": [10.2, 10.6, 10.8, 11.0], "HSE06-D3(BJ)": [9.2, 9.8, 10.2, 10.4], "ωB97M-V": [8.0, 8.8, 9.3, 9.7], "spread": [2.8, 2.2, 1.9, 1.6]}, "desorption_of_its_by_product": {"log10_prefactor_per_second_at_250_C": 14.7, "arrhenius_activation_energy_eV_at_250_C": {"r²SCAN+rVV10": 0.18, "HSE06-D3(BJ)": 0.23}, "log10_rate_constant_per_second": {"r²SCAN+rVV10": [12.5, 13.0, "at once", "at once"], "rev-vdW-DF2": ["at once", "at once", "at once", "at once"], "optB88-vdW": ["at once", "at once", "at once", "at once"], "HSE06-D3(BJ)": [12.0, 12.6, 12.9, 13.1], "ωB97M-V": ["at once", "at once", "at once", "at once"]}}, "log10_chance_that_a_colliding_molecule_reacts_before_it_leaves": {"r²SCAN+rVV10": [-21.2, -17.6, -15.1, -13.3], "rev-vdW-DF2": [-21.4, -17.7, -15.3, -13.4], "optB88-vdW": [-21.9, -18.1, -15.6, -13.7], "HSE06-D3(BJ)": [-20.7, -17.2, -14.8, -13.0], "ωB97M-V": [-22.1, -18.3, -15.7, -13.8], "spread": [1.4, 1.1, 0.9, 0.8]}, "log10_rate_per_site_per_second_if_it_were_the_only_reaction": {"r²SCAN+rVV10": [-15.9, -12.4, -9.9, -8.2], "rev-vdW-DF2": [-16.1, -12.5, -10.1, -8.3], "optB88-vdW": [-16.6, -12.9, -10.4, -8.6], "HSE06-D3(BJ)": [-15.4, -12.0, -9.6, -7.9], "ωB97M-V": [-16.8, -13.1, -10.5, -8.7], "spread": [1.4, 1.1, 0.9, 0.8]}}, {"equation": "MoO₂Cl* + H₂ → MoHOCl(OH)*", "note": "By r²SCAN+rVV10 at 150 °C its product mostly falls back, so its rate rests on the assumed further step, and would be higher if that is quicker.", "vibrations": "calculated and estimated", "over_its_transition_state_from_the_bound_molecule": {"log10_prefactor_per_second_at_250_C": 11.5, "log10_rate_constant_per_second": {"r²SCAN+rVV10": [-8.5, -4.7, -2.1, -0.2], "rev-vdW-DF2": [-8.3, -4.5, -1.9, -0.1], "optB88-vdW": [-9.3, -5.3, -2.6, -0.7], "HSE06-D3(BJ)": [-8.3, -4.5, -2.0, -0.1], "ωB97M-V": [-10.4, -6.2, -3.4, -1.3], "spread": [2.1, 1.7, 1.5, 1.2]}}, "log10_rate_per_site_per_second_if_it_were_the_only_reaction": {"r²SCAN+rVV10": [-17.4, -16.1, -15.2, -14.6], "rev-vdW-DF2": [-18.5, -17.0, -16.0, -15.2], "optB88-vdW": [-18.6, -17.1, -16.0, -15.3], "HSE06-D3(BJ)": [-16.0, -14.5, -13.9, -13.4], "ωB97M-V": [-17.9, -14.3, -13.4, -13.0], "spread": [2.6, 2.8, 2.6, 2.3]}}, {"equation": "MoO₂Cl* + H₂ → (MoO₂Cl·H₂)*, with its H–H bond parted", "note": "By r²SCAN+rVV10 at 350 °C its product mostly falls back, so its rate rests on the assumed further step, and would be higher if that is quicker.", "vibrations": "calculated and estimated", "over_its_transition_state_from_the_bound_molecule": {"log10_prefactor_per_second_at_250_C": 11.7, "log10_rate_constant_per_second": {"r²SCAN+rVV10": [-10.2, -6.0, -3.2, -1.2], "rev-vdW-DF2": [-10.7, -6.4, -3.5, -1.4], "optB88-vdW": [-11.7, -7.3, -4.2, -2.0], "HSE06-D3(BJ)": [-9.2, -5.2, -2.5, -0.6], "ωB97M-V": [-11.3, -6.9, -4.0, -1.8], "spread": [2.5, 2.1, 1.7, 1.4]}}, "log10_rate_per_site_per_second_if_it_were_the_only_reaction": {"r²SCAN+rVV10": [-17.8, -13.9, -12.6, -12.3], "rev-vdW-DF2": [-18.8, -15.1, -14.2, -13.7], "optB88-vdW": [-19.5, -15.6, -14.5, -14.0], "HSE06-D3(BJ)": [-16.7, -13.0, -10.5, -8.7], "ωB97M-V": [-18.8, -14.7, -11.9, -9.9], "spread": [2.8, 2.6, 4.0, 5.3]}}]}, "notes_on_the_results": {"doubts": ["Every OH bridges two Zr, whereas half of those on the like face of HfO₂ are terminal, so the two differ in their sites as well as their cation.", "D3's coefficients for Mo switch near these structures, by a step of about 0.10 eV for each such atom, so HSE06-D3(BJ)'s values are less sure."]}, "run_times": ["r²SCAN+rVV10 relaxation, with the learned potential PET-MAD choosing the steps, 12 runs (129 to 131 atoms): 49 to 226 s each on 16 vCPUs (AMD EPYC, Intel Xeon).", "r²SCAN+rVV10 single point, with a search for lower electronic states, 24 runs (129 to 131 atoms): 75 to 531 s each on 16 vCPUs (AMD EPYC, Intel Xeon).", "r²SCAN+rVV10 relaxation of a molecule in the DFT code, with the learned potential PET-MAD choosing the steps, 2 runs (2 atoms): 13 to 32 s each on 8 vCPUs (AMD EPYC, Intel Xeon).", "r²SCAN+rVV10 single point of a molecule in the DFT code, with a search for lower electronic states, 2 runs (2 atoms): 18 to 41 s each on 8 vCPUs (AMD EPYC, Intel Xeon).", "search for the step's paths with the learned potential PET-MAD and D3(BJ), 3 runs (131 atoms): 1,579 to 3,142 s each on 16 vCPUs (AMD EPYC).", "first guesses at the step's saddles with the learned potential PET-MAD and D3(BJ), 3 runs (131 atoms): 481 to 608 s each on 16 vCPUs (AMD EPYC).", "searches for saddles and their ends with a learned potential, and not DFT, 9 runs (131 atoms): 5 to 171 s each on one shared H100.", "turning groups about their bonds, with no energies, 3 runs: 2 s each on 4 vCPUs (AMD EPYC).", "checks of the proposed structures with the learned potential PET-MAD and D3(BJ), 3 runs (131 atoms): 139 to 191 s each on 8 vCPUs (AMD EPYC, Intel Xeon).", "r²SCAN+rVV10 search for saddles and their ends in the DFT code, with the learned potential PET-MAD choosing the steps (131 atoms): 962 s on 32 vCPUs (AMD EPYC).", "anneals by molecular dynamics, and relaxations with a learned potential, and not DFT, 3 runs (129 to 131 atoms): 60 to 62 s each on one shared H100.", "rev-vdW-DF2 single point of a molecule in the DFT code, with a search for lower electronic states, 2 runs (2 atoms): 10 to 12 s each on 8 vCPUs (AMD EPYC).", "optB88-vdW single point of a molecule in the DFT code, with a search for lower electronic states, 2 runs (2 atoms): 10 s each on 8 vCPUs (AMD EPYC).", "HSE06-D3(BJ) single point of a molecule in the DFT code, with a search for lower electronic states, 2 runs (2 atoms): 9 to 10 s each on 8 vCPUs (AMD EPYC).", "ωB97M-V single point of a molecule in the DFT code, with a search for lower electronic states, 2 runs (2 atoms): 25 to 27 s each on 8 vCPUs (AMD EPYC).", "rev-vdW-DF2 single point, with a search for lower electronic states, 2 runs (129 atoms): 46 to 47 s each on 16 vCPUs (AMD EPYC).", "optB88-vdW single point, with a search for lower electronic states, 2 runs (129 atoms): 48 to 54 s each on 16 vCPUs (AMD EPYC).", "HSE06-D3(BJ) single point, with a search for lower electronic states (129 atoms): 34 s on one H100.", "ωB97M-V single point, with a search for lower electronic states (129 atoms): 56 s on one H100.", "rev-vdW-DF2 single points on 4 structures in the DFT code, with a search for lower electronic states, 2 runs (131 atoms): 207 to 329 s each on 16 vCPUs (AMD EPYC).", "optB88-vdW single points on 4 structures in the DFT code, with a search for lower electronic states, 2 runs (131 atoms): 334 to 531 s each on 16 vCPUs (Intel Xeon).", "HSE06-D3(BJ) single points on 4 structures in the DFT code, with a search for lower electronic states, 2 runs (131 atoms): 111 to 128 s each on one H100.", "ωB97M-V single points on 4 structures in the DFT code, with a search for lower electronic states, 2 runs (131 atoms): 196 to 256 s each on one H100.", "r²SCAN+rVV10 search for saddles and their ends in the DFT code, with the learned potential PET-MAD choosing the steps, 2 runs (131 atoms): 787 to 1,983 s each on 16 vCPUs (AMD EPYC).", "HSE06-D3(BJ) single point, with a search for lower electronic states (129 atoms): 393 s on 16 vCPUs (AMD EPYC).", "ωB97M-V single point, with a search for lower electronic states (129 atoms): 1,211 s on 16 vCPUs (AMD EPYC).", "rev-vdW-DF2 single points on 3 structures in the DFT code, with a search for lower electronic states (131 atoms): 164 s on 16 vCPUs (AMD EPYC).", "optB88-vdW single points on 3 structures in the DFT code, with a search for lower electronic states (131 atoms): 168 s on 16 vCPUs (AMD EPYC).", "HSE06-D3(BJ) single points on 3 structures in the DFT code, with a search for lower electronic states (131 atoms): 56 s on one H100.", "ωB97M-V single points on 3 structures in the DFT code, with a search for lower electronic states (131 atoms): 138 s on one H100.", "r²SCAN+rVV10 force constants by finite differences in the DFT code, 10 runs (129 to 131 atoms): 90 to 374 s each on 16 vCPUs (AMD EPYC, Intel Xeon).", "r²SCAN+rVV10 force constants by finite differences in the DFT code, 2 runs (2 atoms): 25 to 79 s each on 8 vCPUs (AMD EPYC, Intel Xeon)."]}